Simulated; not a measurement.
{"material": "amorphous SiO₂/largely crystalline HfO₂ with an oxide layer of 50% Ag and 50% Ba", "family": "dipole layers between amorphous silica and largely crystalline hafnia", "design": {"dopant": "Ag", "codopant": "Ba", "share": 50}, "added_cations_1e14_per_cm2": {"Ag": 3.63, "Ba": 3.63}, "method": "Learned potentials made this structure. NEP89 quenched the two films, and PET-MAD relaxed them, and then, with every mass set to 25 u, melted the middle of the stack at 5000 K, held it at 3200 K for 4.5 ps, cooled it to 1400 K in 9 ps and then to 100 K, and relaxed it. r²SCAN at 500 eV (PAW, Γ point, dipole correction) then relaxed it for up to 12 steps, towards 0.12 eV/Å. Atoms tagged 0 stayed where the potentials put them, and those tagged 2 moved as one body. The undoped stacks' and crystalline oxides' values were calculated beforehand in the DFT code, with the same PAW files. A threshold shift is the vacuum step of a blank, which is the same stack with a layer of HfO₂, less this stack's.", "check_against_measurements": "This method missed its check: for six elements, differences between mean shifts were 0.32 V off, where 0.25 was allowed and predicting no change gives 0.44. That supports a large change's direction, and not its size. The other quantities are unchecked. No measured shift was compared for Ag. No measured shift was compared for Ba.", "limits": "There is no silicon channel, gate metal or fixed charge, and the layer was put at the interface by hand. The potentials have no explicit long-range electrostatics. PET-MAD's energies favour large dipoles more than r²SCAN's do, so it probably exaggerates differences between layers. The slab's free faces can set its gap. The melt's height is fixed by an assumed volume for each oxide, which the added thickness mostly repeats.", "note": "This is one small glass. Its step scatters from glass to glass by 0.6 to 1.2 V, depending on the layer, so only the mean of many is a prediction. A state's shares are as the DFT code divides it among the atoms, and another division would give other shares.", "zero_of_the_shifts": "The blank only adds HfO₂ to HfO₂, which should shift nothing, yet its vacuum step lies 0.26 ± 0.05 V from that of the stack with no layer, for an unknown cause. So the zero of these shifts is unsure by about that much, and those from the blank were mostly more negative than the measured ones.", "threshold_shift_of_all_cells_V": {"mean": -1.157, "standard_error": 0.089, "cells": 121, "mean_from_the_stack_with_no_layer": -0.899}, "r2SCAN": {"vacuum_step_hafnia_less_silica_eV": -1.254, "slab_gap_eV": 2.328, "highest_filled_state_shares": {"O": 0.39, "Si": 0.01, "Hf": 0.02, "Ag": 0.57, "Ba": 0.01}, "lowest_empty_state_shares": {"O": 0.39, "Si": 0.02, "Hf": 0.04, "Ag": 0.52, "Ba": 0.02}, "threshold_shift_V": -0.372, "largest_force_left_eV_per_angstrom": 0.117, "dopants": {"Ag": {"effective_coordination_number": 2.58, "oxygen_bond_angstrom": 2.219, "share_of_its_oxygens_on_Si": 0.5, "share_of_its_oxygens_on_Hf": 0.6}, "Ba": {"effective_coordination_number": 5.38, "oxygen_bond_angstrom": 2.713, "share_of_its_oxygens_on_Si": 0.6, "share_of_its_oxygens_on_Hf": 0.45}}, "Si_O_Si_bridges": 43, "oxygens_on_one_Si": 10, "O_O_bonds": 0}, "structure_from_the_learned_potentials": {"cell_angstrom": [10.5, 10.5, 29.0], "elements": "O Si O O O O O O O O O O O Si Si Si O O Si Si O O O O Si Si O Si Si O Si O Si O O O O Si O Si Si O O O Si O O O O O Si O O O O O O O Si O Si O Si O O Si Si Si Si O O O O Hf O O O Hf O O O Hf O O Hf O O Hf Hf O O Hf O O O O Hf O O O O Hf Hf O Hf O Hf Hf O Hf O O O Hf O O Hf O O Hf O O O Hf Hf O Hf O O O O Hf Hf O O Hf O O O O O Hf O O Ag Ba Ag O O O O Ag Ag O Ba Ba Ba O", "tags": "10011000111011110011001000001110011011000111110101101001111000011100110012112122211122112221111112212122222121121222112122112111221221122111222111111111111111", "positions_angstrom": [[0.958, 8.49, 11.012], [8.002, 7.991, 6.002], [7.133, 3.147, 7.373], [7.792, 6.607, 9.49], [2.617, 4.009, 10.47], [8.863, 3.274, 5.466], [6.727, 7.056, 5.616], [1.797, 2.548, 8.452], [10.497, 0.204, 11.758], [7.282, 5.7, 14.189], [3.231, 8.588, 10.046], [3.029, 1.208, 6.538], [8.732, 2.998, 14.496], [7.414, 2.262, 14.017], [1.226, 3.657, 11.349], [7.324, 7.313, 14.682], [7.755, 9.486, 5.341], [6.931, 1.698, 5.117], [6.074, 4.772, 13.5], [4.297, 0.659, 11.697], [6.109, 5.636, 7.749], [7.339, 0.576, 7.477], [0.209, 2.769, 10.382], [2.779, 5.827, 8.354], [5.842, 5.8, 6.162], [6.678, 1.872, 8.244], [9.803, 2.257, 7.921], [6.895, 0.259, 5.918], [4.594, 9.126, 9.492], [3.076, 8.256, 12.728], [2.456, 7.938, 11.282], [10.271, 7.116, 8.134], [10.006, 3.238, 6.603], [2.68, 0.453, 11.546], [6.408, 4.246, 11.935], [5.298, 10.439, 5.92], [6.137, 3.32, 14.317], [6.357, 2.715, 11.315], [10.113, 4.796, 7.049], [2.876, 5.554, 6.754], [8.895, 7.682, 8.792], [6.933, 2.301, 9.817], [0.497, 4.857, 12.031], [7.451, 7.493, 16.287], [0.074, 9.71, 10.432], [1.514, 2.489, 12.522], [8.03, 8.326, 7.587], [4.93, 5.59, 9.953], [1.516, 6.285, 6.169], [4.821, 2.176, 11.366], [1.376, 0.869, 12.471], [4.183, 9.732, 8.086], [7.306, 1.883, 12.382], [0.881, 2.665, 5.954], [4.234, 6.1, 6.031], [9.236, 8.88, 9.905], [4.822, 0.216, 13.119], [5.132, 10.228, 10.57], [3.26, 5.404, 9.901], [3.01, 3.944, 6.561], [10.464, 6.344, 6.71], [6.355, 4.455, 5.346], [4.367, 0.51, 7.124], [2.592, 6.384, 10.982], [0.478, 0.284, 9.266], [6.147, 6.414, 9.168], [2.219, 2.569, 6.873], [7.271, 3.165, 5.761], [0.427, 1.92, 9.048], [5.705, 7.981, 9.291], [9.401, 7.14, 5.704], [5.075, 1.674, 8.026], [7.478, 7.331, 20.199], [9.173, 9.985, 23.455], [3.843, 7.243, 20.237], [9.295, 6.958, 18.248], [5.673, 8.522, 22.062], [8.971, 5.733, 19.787], [2.173, 0.745, 21.875], [2.174, 3.27, 22.064], [7.423, 0.779, 23.831], [7.64, 8.186, 18.145], [0.47, 6.881, 20.206], [7.497, 1.772, 20.265], [7.422, 7.403, 22.352], [3.921, 6.029, 23.823], [1.37, 0.31, 13.998], [2.134, 0.445, 19.702], [2.173, 9.987, 23.457], [3.924, 8.837, 23.883], [9.171, 0.739, 21.872], [3.685, 8.414, 17.998], [9.332, 1.608, 18.016], [0.318, 9.722, 20.061], [9.334, 9.441, 17.933], [3.927, 8.626, 16.065], [3.851, 7.391, 14.331], [3.923, 0.779, 23.827], [2.173, 8.52, 22.064], [5.604, 7.58, 18.285], [5.674, 5.996, 21.87], [2.346, 5.856, 19.773], [3.923, 2.154, 22.356], [9.173, 3.265, 22.067], [5.673, 4.738, 23.452], [7.42, 3.589, 23.882], [3.921, 7.406, 22.354], [0.455, 2.901, 18.18], [7.422, 8.837, 23.879], [3.752, 3.081, 18.43], [9.707, 4.147, 19.08], [0.424, 3.586, 23.882], [7.202, 9.962, 19.146], [5.674, 9.988, 23.455], [9.174, 8.516, 22.064], [0.42, 6.027, 23.832], [9.107, 0.524, 19.646], [2.212, 1.686, 18.126], [9.176, 5.989, 21.871], [0.41, 8.318, 18.649], [2.167, 5.994, 21.873], [3.924, 3.588, 23.882], [1.932, 9.552, 18.122], [5.725, 0.77, 19.718], [0.422, 7.4, 22.357], [1.929, 4.127, 18.955], [5.677, 6.201, 19.762], [3.899, 3.294, 16.525], [0.424, 8.836, 23.883], [7.422, 6.03, 23.823], [2.126, 7.043, 18.173], [2.172, 4.738, 23.455], [7.422, 2.152, 22.357], [0.263, 3.616, 16.392], [3.845, 1.862, 20.248], [0.423, 2.151, 22.356], [5.673, 3.271, 22.061], [5.516, 1.98, 18.183], [7.159, 5.034, 19.121], [0.445, 1.758, 20.156], [5.676, 0.745, 21.875], [9.173, 4.737, 23.456], [0.421, 0.777, 23.827], [4.139, 9.983, 19.245], [2.893, 4.89, 15.779], [10.279, 5.336, 14.263], [0.301, 1.901, 15.1], [4.264, 4.852, 19.35], [8.664, 7.934, 13.986], [5.973, 8.002, 14.123], [4.716, 5.596, 13.685], [10.317, 9.281, 14.231], [8.646, 0.131, 16.153], [7.107, 0.887, 14.824], [4.225, 0.933, 15.425], [7.161, 9.663, 12.496], [7.582, 3.401, 17.162], [2.173, 6.573, 14.88]]}, "structure_after_r2SCAN": {"cell_angstrom": [10.5, 10.5, 29.0], "elements": "O Si O O O O O O O O O O O Si Si Si O O Si Si O O O O Si Si O Si Si O Si O Si O O O O Si O Si Si O O O Si O O O O O Si O O O O O O O Si O Si O Si O O Si Si Si Si O O O O Hf O O O Hf O O O Hf O O Hf O O Hf Hf O O Hf O O O O Hf O O O O Hf Hf O Hf O Hf Hf O Hf O O O Hf O O Hf O O Hf O O O Hf Hf O Hf O O O O Hf Hf O O Hf O O O O O Hf O O Ag Ba Ag O O O O Ag Ag O Ba Ba Ba O", "tags": "10011000111011110011001000001110011011000111110101101001111000011100110012112122211122112221111112212122222121121222112122112111221221122111222111111111111111", "positions_angstrom": [[1.069, 8.476, 10.894], [8.002, 7.991, 6.002], [7.133, 3.147, 7.373], [7.815, 6.599, 9.5], [2.67, 3.959, 10.446], [8.863, 3.274, 5.466], [6.727, 7.056, 5.616], [1.797, 2.548, 8.452], [10.63, 0.173, 11.689], [7.553, 5.481, 14.036], [3.474, 8.558, 10.249], [3.029, 1.208, 6.538], [9.011, 2.572, 14.257], [7.626, 1.91, 13.879], [1.285, 3.6, 11.342], [7.487, 7.103, 14.433], [7.755, 9.486, 5.341], [6.931, 1.698, 5.117], [6.372, 4.501, 13.418], [4.44, 0.635, 11.575], [6.109, 5.636, 7.749], [7.339, 0.576, 7.477], [0.24, 2.724, 10.389], [2.779, 5.827, 8.354], [5.842, 5.8, 6.162], [6.678, 1.872, 8.244], [9.803, 2.257, 7.921], [6.895, 0.259, 5.918], [4.694, 9.134, 9.46], [2.976, 8.042, 12.856], [2.515, 7.874, 11.323], [10.271, 7.116, 8.134], [10.006, 3.238, 6.603], [2.823, 0.481, 11.376], [6.717, 4.081, 11.847], [5.298, 10.439, 5.92], [6.456, 3.064, 14.223], [6.534, 2.568, 11.272], [10.113, 4.796, 7.049], [2.876, 5.554, 6.754], [8.895, 7.682, 8.792], [7.06, 2.224, 9.769], [0.581, 4.804, 12.036], [7.618, 7.279, 16.038], [0.149, 9.69, 10.367], [1.592, 2.418, 12.498], [8.03, 8.326, 7.587], [4.959, 5.596, 9.964], [1.516, 6.285, 6.169], [4.962, 2.166, 11.366], [1.543, 0.801, 12.363], [4.183, 9.732, 8.086], [7.435, 1.598, 12.249], [0.881, 2.665, 5.954], [4.234, 6.1, 6.031], [9.276, 8.868, 9.903], [4.951, 0.011, 12.925], [5.304, 10.319, 10.386], [3.288, 5.364, 9.884], [3.01, 3.944, 6.561], [10.464, 6.344, 6.71], [6.355, 4.455, 5.346], [4.367, 0.51, 7.124], [2.607, 6.338, 10.95], [0.498, 0.264, 9.189], [6.172, 6.403, 9.164], [2.219, 2.569, 6.873], [7.271, 3.165, 5.761], [0.432, 1.908, 9.036], [5.78, 7.98, 9.218], [9.401, 7.14, 5.704], [5.075, 1.674, 8.026], [7.658, 6.35, 20.024], [9.361, 8.956, 23.263], [4.05, 6.263, 20.037], [9.452, 6.002, 17.982], [5.861, 7.493, 21.87], [9.18, 4.796, 19.579], [2.361, -0.284, 21.683], [2.362, 2.241, 21.871], [7.612, -0.25, 23.639], [7.81, 7.302, 17.988], [0.643, 5.894, 20.0], [7.679, 0.789, 20.064], [7.61, 6.374, 22.159], [4.11, 5.0, 23.63], [1.657, 0.055, 13.8], [2.327, -0.526, 19.508], [2.362, 8.958, 23.264], [4.112, 7.808, 23.69], [9.359, -0.29, 21.68], [3.892, 7.453, 17.868], [9.532, 0.643, 17.839], [0.555, 8.727, 19.93], [9.527, 8.524, 17.893], [4.165, 7.882, 15.976], [3.959, 6.888, 14.192], [4.112, -0.25, 23.634], [2.362, 7.491, 21.872], [5.809, 6.555, 18.049], [5.862, 4.967, 21.678], [2.541, 4.887, 19.578], [4.111, 1.125, 22.164], [9.361, 2.236, 21.874], [5.861, 3.71, 23.26], [7.608, 2.56, 23.689], [4.11, 6.376, 22.161], [0.616, 1.98, 18.068], [7.61, 7.808, 23.686], [3.92, 2.127, 18.23], [9.905, 3.124, 19.141], [0.612, 2.557, 23.689], [7.341, 9.0, 18.979], [5.862, 8.959, 23.263], [9.363, 7.487, 21.871], [0.608, 4.998, 23.639], [9.317, -0.456, 19.472], [2.374, 0.734, 17.928], [9.365, 4.96, 21.678], [0.598, 7.365, 18.487], [2.356, 4.964, 21.68], [4.112, 2.56, 23.689], [2.127, 8.579, 17.962], [5.897, -0.177, 19.53], [0.611, 6.371, 22.164], [2.125, 3.143, 18.831], [5.882, 5.209, 19.558], [4.033, 2.449, 16.341], [0.612, 7.807, 23.691], [7.611, 5.001, 23.631], [2.333, 6.073, 17.986], [2.361, 3.708, 23.262], [7.61, 1.123, 22.165], [0.18, 2.934, 16.45], [4.03, 0.888, 20.053], [0.612, 1.122, 22.163], [5.861, 2.242, 21.869], [5.653, 0.98, 17.947], [7.37, 4.081, 18.904], [0.628, 0.753, 19.975], [5.864, -0.284, 21.682], [9.361, 3.708, 23.263], [0.609, -0.252, 23.635], [4.33, 8.994, 19.108], [3.182, 4.15, 15.596], [10.44, 4.832, 14.378], [0.409, 1.354, 15.014], [4.454, 3.882, 19.143], [8.786, 7.819, 13.753], [6.096, 7.707, 13.871], [4.961, 5.223, 13.58], [10.578, 8.991, 13.896], [8.863, -0.617, 15.904], [7.292, 0.556, 14.707], [4.401, 0.101, 15.312], [7.238, 9.408, 12.247], [7.796, 2.421, 17.026], [2.423, 5.895, 14.782]]}, "run_times": ["melt and quench of 2 cells with the learned potential PET-MAD, 64 runs (158 atoms): 1,926 to 5,491 s each on 4 vCPUs (AMD EPYC, Intel Xeon).", "r²SCAN relaxation, 122 runs (158 atoms): 113 to 1,238 s each on 16 vCPUs (AMD EPYC, Intel Xeon).", "HSE06 single point, 3 runs (158 atoms): 436 to 869 s each on 16 vCPUs (AMD EPYC, Intel Xeon)."]}